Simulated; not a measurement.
{"series": "Responses to fields and strains: HfO2 with n Ce on cation sites, in a cell of 32 formula units, as a (001) film at +2% strain", "what_changes": "the number n", "about": "These values are gathered from the members' own records, and the series may have further members that aren't given here. A pair of members is compared in the methods that have both. The methods disagree on it if two put it in opposite orders, each by more than any stated margin, and it's otherwise too close to tell if one is within that margin. Signs are counted likewise. A percentage is null where the mean size is within the margin. Agreement between methods doesn't show that they're right.", "quantities": [{"quantity": "the polar phase's static permittivity normal to the film", "methods_and_checks": ["DFT, for one domain at 0 K, from structures that the learned potential PET-MAD proposed. Each functional has its own relaxations. Against measurements, the static permittivity of stress-free cells in r²SCAN+rVV10 had errors of −31 to +145% (8 values) in HfO2 and its alloys and −11 to +27% (6 values) in ZrO2 and its alloys."], "members": [{"member": "n = 0 (Hf32O64)", "r²SCAN+rVV10": 23.1, "r²SCAN": 24.3, "PBEsol": 24.2, "LDA": 22.4}, {"member": "n = 2 (Hf30Ce2O64)", "r²SCAN+rVV10": 24.8, "r²SCAN": 26.2, "PBEsol": 26.0, "LDA": 24.1}, {"member": "n = 4 (Hf28Ce4O64)", "r²SCAN+rVV10": 27.0, "r²SCAN": 28.8, "PBEsol": 28.3, "LDA": 26.2}], "agreement": {"margin": 0.3, "all methods": {"on_each_member's_sign": {"agree": 3, "disagree": 0}, "on_each_pair's_order": {"agree": 3, "disagree": 0}}, "r²SCAN against r²SCAN+rVV10": {"on_each_member's_sign": {"agree": 3, "disagree": 0}, "on_each_pair's_order": {"agree": 3, "disagree": 0}, "mean_difference": 1.47, "mean_absolute_difference_as_percent_of_the_mean_size": 5.9, "mean_absolute_difference_in_changes_between_members_as_percent_of_their_mean_size": 15.4}, "PBEsol against r²SCAN+rVV10": {"on_each_member's_sign": {"agree": 3, "disagree": 0}, "on_each_pair's_order": {"agree": 3, "disagree": 0}, "mean_difference": 1.2, "mean_absolute_difference_as_percent_of_the_mean_size": 4.8, "mean_absolute_difference_in_changes_between_members_as_percent_of_their_mean_size": 5.1}, "LDA against r²SCAN+rVV10": {"on_each_member's_sign": {"agree": 3, "disagree": 0}, "on_each_pair's_order": {"agree": 3, "disagree": 0}, "mean_difference": -0.733, "mean_absolute_difference_as_percent_of_the_mean_size": 2.9, "mean_absolute_difference_in_changes_between_members_as_percent_of_their_mean_size": 2.6}}}, {"quantity": "the polar phase's e33, in C/m²", "methods_and_checks": ["DFT, for one domain at 0 K, from structures that the learned potential PET-MAD proposed. Each functional has its own relaxations. Signs are for an axis along the polarisation, as counted from the fluorite structure. This quantity wasn't checked against measurements in HfO2 or ZrO2."], "members": [{"member": "n = 0 (Hf32O64)", "r²SCAN+rVV10": -2.03, "r²SCAN": -2.03, "PBEsol": -1.98, "LDA": -2.03}, {"member": "n = 2 (Hf30Ce2O64)", "r²SCAN+rVV10": -2.13, "r²SCAN": -2.14, "PBEsol": -2.05, "LDA": -2.11}, {"member": "n = 4 (Hf28Ce4O64)", "r²SCAN+rVV10": -2.29, "r²SCAN": -2.38, "PBEsol": -2.19, "LDA": -2.22}], "agreement": {"margin": 0.015, "all methods": {"on_each_member's_sign": {"agree": 3, "disagree": 0}, "on_each_pair's_order": {"agree": 3, "disagree": 0}}, "r²SCAN against r²SCAN+rVV10": {"on_each_member's_sign": {"agree": 3, "disagree": 0}, "on_each_pair's_order": {"agree": 3, "disagree": 0}, "mean_difference": -0.0333, "mean_absolute_difference_as_percent_of_the_mean_size": 1.6, "mean_absolute_difference_in_changes_between_members_as_percent_of_their_mean_size": 34.6}, "PBEsol against r²SCAN+rVV10": {"on_each_member's_sign": {"agree": 3, "disagree": 0}, "on_each_pair's_order": {"agree": 3, "disagree": 0}, "mean_difference": 0.0767, "mean_absolute_difference_as_percent_of_the_mean_size": 3.6, "mean_absolute_difference_in_changes_between_members_as_percent_of_their_mean_size": 19.2}, "LDA against r²SCAN+rVV10": {"on_each_member's_sign": {"agree": 3, "disagree": 0}, "on_each_pair's_order": {"agree": 3, "disagree": 0}, "mean_difference": 0.03, "mean_absolute_difference_as_percent_of_the_mean_size": 1.4, "mean_absolute_difference_in_changes_between_members_as_percent_of_their_mean_size": 26.9}}}, {"quantity": "the polar phase's d33 with its plane clamped, in pm/V", "methods_and_checks": ["DFT, for one domain at 0 K, from structures that the learned potential PET-MAD proposed. Each functional has its own relaxations. Signs are for an axis along the polarisation, as counted from the fluorite structure. This quantity wasn't checked against measurements in HfO2 or ZrO2."], "members": [{"member": "n = 0 (Hf32O64)", "r²SCAN+rVV10": -5.47, "r²SCAN": -5.44, "PBEsol": -5.57, "LDA": -5.54}, {"member": "n = 2 (Hf30Ce2O64)", "r²SCAN+rVV10": -5.96, "r²SCAN": -6.01, "PBEsol": -6.0, "LDA": -5.96}, {"member": "n = 4 (Hf28Ce4O64)", "r²SCAN+rVV10": -6.66, "r²SCAN": -7.01, "PBEsol": -6.59, "LDA": -6.44}], "agreement": {"margin": 0.05, "all methods": {"on_each_member's_sign": {"agree": 3, "disagree": 0}, "on_each_pair's_order": {"agree": 3, "disagree": 0}}, "r²SCAN against r²SCAN+rVV10": {"on_each_member's_sign": {"agree": 3, "disagree": 0}, "on_each_pair's_order": {"agree": 3, "disagree": 0}, "mean_difference": -0.123, "mean_absolute_difference_as_percent_of_the_mean_size": 2.4, "mean_absolute_difference_in_changes_between_members_as_percent_of_their_mean_size": 31.9}, "PBEsol against r²SCAN+rVV10": {"on_each_member's_sign": {"agree": 3, "disagree": 0}, "on_each_pair's_order": {"agree": 3, "disagree": 0}, "mean_difference": -0.0233, "mean_absolute_difference_as_percent_of_the_mean_size": 1.2, "mean_absolute_difference_in_changes_between_members_as_percent_of_their_mean_size": 14.3}, "LDA against r²SCAN+rVV10": {"on_each_member's_sign": {"agree": 3, "disagree": 0}, "on_each_pair's_order": {"agree": 3, "disagree": 0}, "mean_difference": 0.05, "mean_absolute_difference_as_percent_of_the_mean_size": 1.6, "mean_absolute_difference_in_changes_between_members_as_percent_of_their_mean_size": 24.4}}}, {"quantity": "the monoclinic phase's static permittivity normal to the film, with its long axis (when stress-free) in the film's plane and its twofold axis in the film's plane", "methods_and_checks": ["DFT, for one domain at 0 K, from structures that the learned potential PET-MAD proposed. Each functional has its own relaxations. Against measurements, the static permittivity of stress-free cells in r²SCAN+rVV10 had errors of −31 to +145% (8 values) in HfO2 and its alloys and −11 to +27% (6 values) in ZrO2 and its alloys."], "members": [{"member": "n = 0 (Hf32O64)", "r²SCAN+rVV10": 19.7, "r²SCAN": 20.2, "PBEsol": 20.9, "LDA": 20.0}, {"member": "n = 2 (Hf30Ce2O64)", "r²SCAN+rVV10": 20.7, "r²SCAN": 21.1, "PBEsol": 21.8, "LDA": 20.9}, {"member": "n = 4 (Hf28Ce4O64)", "r²SCAN+rVV10": 21.9, "r²SCAN": 22.2, "PBEsol": 22.7, "LDA": 21.9}], "agreement": {"margin": 0.2, "all methods": {"on_each_member's_sign": {"agree": 3, "disagree": 0}, "on_each_pair's_order": {"agree": 3, "disagree": 0}}, "r²SCAN against r²SCAN+rVV10": {"on_each_member's_sign": {"agree": 3, "disagree": 0}, "on_each_pair's_order": {"agree": 3, "disagree": 0}, "mean_difference": 0.4, "mean_absolute_difference_as_percent_of_the_mean_size": 1.9, "mean_absolute_difference_in_changes_between_members_as_percent_of_their_mean_size": 9.1}, "PBEsol against r²SCAN+rVV10": {"on_each_member's_sign": {"agree": 3, "disagree": 0}, "on_each_pair's_order": {"agree": 3, "disagree": 0}, "mean_difference": 1.03, "mean_absolute_difference_as_percent_of_the_mean_size": 5.0, "mean_absolute_difference_in_changes_between_members_as_percent_of_their_mean_size": 18.2}, "LDA against r²SCAN+rVV10": {"on_each_member's_sign": {"agree": 3, "disagree": 0}, "on_each_pair's_order": {"agree": 3, "disagree": 0}, "mean_difference": 0.167, "mean_absolute_difference_as_percent_of_the_mean_size": 0.8, "mean_absolute_difference_in_changes_between_members_as_percent_of_their_mean_size": 13.6}}}, {"quantity": "the tetragonal phase's static permittivity normal to the film, with its fourfold axis in the film's plane", "methods_and_checks": ["DFT, for one domain at 0 K, from structures that the learned potential PET-MAD proposed. Each functional has its own relaxations. Against measurements, the static permittivity of stress-free cells in r²SCAN+rVV10 had errors of −31 to +145% (8 values) in HfO2 and its alloys and −11 to +27% (6 values) in ZrO2 and its alloys."], "members": [{"member": "n = 2 (Hf30Ce2O64)", "note": "In r²SCAN+rVV10 the tetragonal cell has distorted with the cell's own period, and only 0% of the Hf and Zr that could have eight bonds keep them. That can halve its permittivity.", "r²SCAN+rVV10": 19.2}, {"member": "n = 4 (Hf28Ce4O64)", "note": "In every method the tetragonal cell has distorted with the cell's own period, and only 0% of the Hf and Zr that could have eight bonds keep them. That can halve its permittivity.", "r²SCAN+rVV10": 20.6, "r²SCAN": 21.0, "PBEsol": 21.0, "LDA": 20.2}]}]}